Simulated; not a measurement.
{"title": "On bare α-Al₂O₃(0001), one Al atom takes 1 OiPr", "sort": "removal by an acid", "process": "A model of a step in thermal atomic layer etching. Materials and reagents are varied systematically, so this pair needn't be a known or workable etch.", "surface": "bare α-Al₂O₃(0001). The reacting atom is one of the top Al atoms, chosen for its low coordination. It starts with 3 O as neighbours.", "notation": "Each energy is that of its equation's right side less the left, so it's negative where energy is released. What isn't in square brackets is a gas. OiPr is isopropoxide.", "series": [{"series": "On oxides, a metal atom takes 1 OiPr", "what_changes": "the surface", "here": "bare α-Al₂O₃(0001)"}, {"series": "On bare α-Al₂O₃(0001), one Al atom takes 1 of an anionic ligand", "what_changes": "the ligand", "here": "OiPr"}, {"series": "On bare α-Al₂O₃(0001), one Al atom takes one OiPr after another", "what_changes": "their number", "here": 1}], "method": {"slab": "The slab was cut from the bulk crystal, with 4 Al–O₃–Al layers, of which the lowest is held. Its back is bare and relaxed. For this record DFT relaxed all but the 35 held atoms of the slab's 140 (Al₅₆O₈₄), in a periodic cell of 12.58 by 12.58 Å at 120° (1.37 nm²) that is 27.5 Å high.", "dft": "Plane-wave PAW DFT in our DFT code, with a cutoff of 570 eV (around which the plane waves fade out), the Γ point alone, Gaussian smearing of 0.02 eV and a dipole correction. Each gas is one molecule in a box, at the same cutoff. Structures were converged on r²SCAN+rVV10's own forces, to 0.03 eV/Å unless a doubt says otherwise, by our optimiser, in which a learned potential only chooses the next point. Each energy is then a single point with a search for lower electronic states, magnetic ones included. The values in HSE06-D3(BJ), rev-vdW-DF2, RPBE and ωB97M-V are such single points on r²SCAN+rVV10's structures, and not those methods' own minima or saddles. RPBE has no dispersion term, so can put a state that dispersion binds, as it does a large adsorbed molecule, far too high.", "search": "Each changed surface was searched with the potential PET-MAD-S 1.6, learned from r²SCAN without spin, with D3(BJ) added, in 432 relaxations from random starts, short hot dynamics, ligands placed anew, hops of anions and hops of protons. Only forms in which every ligand is whole and bonded to the reacting atom, and no other metal atom has moved by over 1.6 Å, were counted. Those counts include a deeper search, from new starts and with more moves of anions, for the surface with 1 OiPr on its Al atom and 1 H on its O atoms. Molecules' shapes and spins were searched with the learned potential OrbMol-v2. DFT relaxed the lowest one or few of each, and its own lowest is given. A lower form may exist."}, "known_errors": ["This sort missed our check against whether acetylacetone etches oxide powders continuously, a little or not at all, which tests only an order. Over 9 cases, the energy of an atom's whole removal from one flat face in r²SCAN+rVV10 put 7 of 20 like pairs (35%) in the measured order, where the mark was 75% and chance gives 50%. So these energies alone don't tell which oxides an acid etches. No other acid was tested. Split afterwards, 4 of 6 pairs of one valence were right, but only 3 of the other 14. The likely reason is that these energies lack the entropy of the gas that is used up, and so favour a metal that takes more ligands.", "A search with twice the effort and another seed led DFT to a form of one of the changed surfaces over 0.1 eV lower in 11 of 46 repeated cases (by up to 1.33 eV). Those repeats were made without any deeper search. On halides, slabs with 1.5 to 2.1 times the atoms changed 12 cases' energies by 0.076 eV on average (2.1% of their mean size), and by at most 0.22. VASP, on the same structures and where it found the same total moments, changed 26 cases' energies by 0.035 eV on average (1.3% of their mean size), and by at most 0.18. A finer k-mesh changed 24 cases' energies by 0.007 eV on average (0.2% of their mean size), and by at most 0.08.", "With two or more ligands on the atom, one search alone can miss a far lower form. ", "Molecules and crystals passed our check of the changes between like cases, against measured or tabulated enthalpies, which include the vibrations that these energies lack. r²SCAN+rVV10's mean errors, with their shares of the enthalpies' mean size, were 0.17 eV (5%) for 19 sublimations of halides, 0.10 eV (9%) for 13 gaseous dimers and adducts, 0.31 eV (33%) for 9 gas reactions that each exchange two to four F for Cl (half of it from InF₃ alone) and 0.33 eV (35%) for 4 reactions that form gaseous acetylacetonates. In the first two groups its values mostly lie above the enthalpies. On r²SCAN+rVV10's structures the four shares were 4, 8, 50 and 52% in HSE06-D3(BJ); 11, 10, 39 and 46% in rev-vdW-DF2; 43, 42, 41 and 53% in RPBE; 4, 5, 35 and 24% in ωB97M-V.", "Energies are electronic ones, extrapolated to no smearing, with no zero-point, thermal or entropy terms and no spin–orbit coupling. They hold for this slab and coverage, and the slab's size wasn't varied for this case.", "These are differences between minima. No barrier was calculated, nor any decomposition of the ligands, and each gas is the one written molecule, though some would condense or form larger ones."], "values": [{"quantity": "energy to take up the last ligand from its acid", "definition": "[the starting surface] + iPrOH → [the surface with 1 OiPr on its Al atom and 1 H on its O atoms]", "eV": {"r²SCAN+rVV10": -1.89, "HSE06-D3(BJ)": -1.91, "rev-vdW-DF2": -1.73, "RPBE": -1.21, "ωB97M-V": -1.87}, "agreement": "The 4 methods with dispersion agree on the sign, and span 0.18 eV, or 10% of r²SCAN+rVV10's value. RPBE, without dispersion, has the same sign as r²SCAN+rVV10."}], "states": {"about": "All of these are r²SCAN+rVV10's, unless a key names another method. An atom's number is its place in the cell, and a bonded neighbour is any atom within about 1.3 times the sum of the covalent radii. A slab's gap and edges are those of the whole thin slab at its k-points, surface states and underside included, so they aren't the material's own. The dipole is the whole cell's, and is positive where its positive end is on top. Numbers differ from state to state. Positions are those of the reacting atom, its ligands and their bonded neighbours, or of the atoms around a vacancy, with the vacuum along +z.", "each": [{"state": "the starting surface", "formula": "Al₅₆O₈₄", "bonded_neighbours_Å": {"Al139": "O130 1.69, O126 1.69, O118 1.69"}, "bonds_that_tie_it_to_the_surface_Å": {"Al139": [1.69, 1.69, 1.69]}, "bader_charges_e": {"Al139": 2.55}, "gap_eV": {"r²SCAN+rVV10": 5.37, "HSE06-D3(BJ)": 6.18}, "band_edges_from_the_vacuum_eV": {"r²SCAN+rVV10": {"highest_filled": -6.65, "lowest_empty": -1.28}, "HSE06-D3(BJ)": {"highest_filled": -7.37, "lowest_empty": -1.19}}, "dipole_e_Å": 0.01, "positions_Å": "O118 10.56 3.56 12.62; O126 8.71 5.81 12.62; O130 7.69 3.08 12.62; Al139 8.98 4.15 12.76"}, {"state": "the surface with 1 OiPr on its Al atom and 1 H on its O atoms", "formula": "Al₅₆C₃H₈O₈₅", "other_starts_relaxed_by_dft_lie_higher_by_eV": [0.01, 0.02, 0.02], "bonded_neighbours_Å": {"Al139": "O141 1.70, O118 1.73, O126 1.73, O130 1.88", "H152": "O130 0.97"}, "bonds_that_tie_it_to_the_surface_Å": {"Al139": [1.73, 1.73, 1.88]}, "ligands'_bonds_to_metal_atoms_Å": ["OiPr: O141–Al139 1.70"], "rise_from_its_starting_place_Å": 0.56, "bader_charges_e": {"Al139": 2.58, "O141": -1.43, "sum over the ligands": -0.86}, "gap_eV": {"r²SCAN+rVV10": 4.42, "HSE06-D3(BJ)": 5.3}, "band_edges_from_the_vacuum_eV": {"r²SCAN+rVV10": {"highest_filled": -6.06, "lowest_empty": -1.63}, "HSE06-D3(BJ)": {"highest_filled": -6.85, "lowest_empty": -1.55}}, "dipole_e_Å": -0.29, "positions_Å": "O118 10.53 3.57 12.59; O126 8.73 5.74 12.56; O130 7.74 3.11 12.71; Al139 9.11 4.24 13.33; O141 8.85 4.11 15.00; C142 9.30 4.88 16.10; C143 8.63 4.37 17.36; C144 9.03 6.36 15.88; H145 10.39 4.74 16.20; H146 8.84 3.30 17.49; H147 7.55 4.50 17.28; H148 8.99 4.90 18.24; H149 7.96 6.52 15.75; H150 9.54 6.72 14.98; H151 9.37 6.95 16.74; H152 7.17 2.95 13.48"}, {"state": "iPrOH", "formula": "C₃H₈O", "bonded_neighbours_Å": {"H1": "O2 0.96"}, "bader_charges_e": {"H1": 0.55, "O2": -1.11}}]}, "run_times": ["r²SCAN+rVV10 relaxation in our DFT code, with the learned potential PET-MAD choosing the steps, 5 runs (140 to 152 atoms): 36 to 202 s each on 16 vCPUs (AMD EPYC, Intel Xeon).", "r²SCAN+rVV10 single point in our DFT code, with a search for lower electronic states, 5 runs (140 to 152 atoms): 47 to 221 s each on 16 vCPUs (AMD EPYC, Intel Xeon).", "search for low forms with the learned potential PET-MAD and D3(BJ), 4 runs (142 to 152 atoms): 1,550 to 5,005 s each on 16 vCPUs (AMD EPYC, Intel Xeon).", "search for low forms with the learned potential PET-MAD and D3(BJ) (140 atoms): 2,277 s on 32 vCPUs (Intel Xeon).", "rev-vdW-DF2 single point in our DFT code, with a search for lower electronic states, 2 runs (140 to 152 atoms): 32 to 103 s each on 16 vCPUs (AMD EPYC, Intel Xeon).", "RPBE single point in our DFT code, with a search for lower electronic states, 2 runs (140 to 152 atoms): 20 to 104 s each on 16 vCPUs (AMD EPYC, Intel Xeon).", "HSE06-D3(BJ) single point in our DFT code, with a search for lower electronic states (140 atoms): 16 s on one H200.", "ωB97M-V single point in our DFT code, with a search for lower electronic states (140 atoms): 20 s on one H200.", "HSE06-D3(BJ) single point in our DFT code, with a search for lower electronic states (152 atoms): 457 s on 16 vCPUs (Intel Xeon).", "ωB97M-V single point in our DFT code, with a search for lower electronic states (152 atoms): 1,784 s on 16 vCPUs (Intel Xeon).", "search for a molecule's low forms with the learned potential OrbMol-v2 (12 atoms): 19 s on 8 vCPUs (AMD EPYC).", "r²SCAN+rVV10 relaxation of a molecule in our DFT code, with the learned potential OrbMol-v2 choosing the steps (12 atoms): 18 s on 16 vCPUs (AMD EPYC).", "r²SCAN+rVV10 single point of a molecule in our DFT code, with a search for lower electronic states (12 atoms): 40 s on 8 vCPUs (AMD EPYC).", "rev-vdW-DF2 single point of a molecule in our DFT code, with a search for lower electronic states (12 atoms): 24 s on 8 vCPUs (AMD EPYC).", "RPBE single point of a molecule in our DFT code, with a search for lower electronic states (12 atoms): 14 s on 8 vCPUs (AMD EPYC).", "HSE06-D3(BJ) single point of a molecule in our DFT code, with a search for lower electronic states (12 atoms): 32 s on 8 vCPUs (AMD EPYC).", "a run of our DFT code that needed more memory (12 atoms): 41 s on 8 vCPUs (AMD EPYC).", "ωB97M-V single point of a molecule in our DFT code, with a search for lower electronic states (12 atoms): 16 s on one H200."]}